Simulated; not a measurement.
{"formula": "RbK2TaTe4", "space_group": "I-42m", "property": "spin–orbit splittings at the band edges", "method": {"name": "r²SCAN with spin–orbit coupling", "program": "dft", "known_error": "In our tests on 11 semiconductors with no atom heavier than tellurium, r²SCAN's split-off energies were typically 5% under the measured ones (in Carrier and Wei, arXiv:cond-mat/0403409), while its gaps are usually too narrow, and its spin splittings have had only one test against measurement (Sakano et al., arXiv:1205.3005)."}, "notes": ["The bands, and so the gap, were made self-consistent with spin–orbit coupling, with no atom moved.", "Coordinates of k are in the reciprocal axes of the conventional cell.", "The remaining notes are on the crystal's structure and ground state.", "The gap in r²SCAN+rVV10 is typically 20 to 30% too narrow, by our tests.", "With spin–orbit coupling a gap in r²SCAN+rVV10 is usually too narrow, so it needn't be nearer the real one than the gap without."], "values": {"r²SCAN_gap_without_the_coupling_eV": 1.46, "r²SCAN_gap_with_the_coupling_eV": 1.34, "valence_top_at": "near k = (0.02, 0.02, 1)", "conduction_bottom_at": "near k = (0.02, 0.02, 1)", "valence_split_off_energy_eV": 0.43, "valence_spin_splitting_meV": 7, "valence_spin_splitting_coefficient_α_eV_Å": 0.15, "conduction_spin_splitting_meV": 4, "conduction_spin_splitting_coefficient_α_eV_Å": 0.09}, "structure": {"cell": {"a": 8.451, "c": 8.755}, "sites": [["Rb", "2a", 0, 0, 0], ["K", "4c", 0, 0.5, 0], ["Ta", "2b", 0, 0, 0.5], ["Te", "8i", 0.1798, 0.1798, 0.3278]], "relaxed_in": "r²SCAN+rVV10", "starting_structure": "a calculated one from the Open Quantum Materials Database"}, "ground_state": {"method": "r²SCAN+rVV10", "program": "dft", "energy_above_hull_meV_per_atom": 26, "magnetic_order": "none"}, "notes_on_the_results": {"notes": ["Without the coupling, the valence edge at the zone-boundary point k = (0, 0, 1) has three levels within 78 meV. With it, the second pair of levels there lies 52 meV lower than the first, and the third 460 meV lower. That fits one threefold level which the crystal field has split, with a split-off energy of 430 meV, though the levels' orbitals weren't examined.", "Without the coupling, the conduction edge isn't a threefold level that lies clear of the other bands, so it gets no split-off energy.", "Spins at the valence edge: the band's two branches lie 6.6 meV apart. The edge lies 0.022 Å⁻¹ from the zone-boundary point k = (0, 0, 1), where time reversal makes them meet, and under 1 meV higher than the band there. Near that point they part by 2αk, with a linear coefficient α of 0.15 eV Å across [0 0 1] and next to nothing along it. The spins turn the opposite way to k as k goes round the point, in Dresselhaus's pattern. Their component along any one axis makes up at most 50% of their squared length, with each direction of k weighted by its splitting squared. Rashba's pattern makes up 0% of the spins' squared length, with the same weights.", "Spins at the conduction edge: the band's two branches lie 3.9 meV apart. The edge lies 0.022 Å⁻¹ from the zone-boundary point k = (0, 0, 1), where time reversal makes them meet, and under 1 meV lower than the band there. Near that point they part by 2αk, with a linear coefficient α of 0.09 eV Å across [0 0 1] and next to nothing along it. The spins turn the opposite way to k as k goes round the point, in Dresselhaus's pattern. Their component along any one axis makes up at most 50% of their squared length, with each direction of k weighted by its splitting squared. Rashba's pattern makes up 0% of the spins' squared length, with the same weights."]}, "run_times": {"this_property": ["r²SCAN single point, 2 runs (8 atoms): 8 s (3×3×3 k-mesh) and 17 s (5×5×5 k-mesh) on 4 vCPUs (Intel Xeon).", "r²SCAN single point with band energies, 2 runs (8 atoms, 3×3×3 k-mesh): 9 s (bands at 3 k-points) and 22 s (bands at 38 k-points) on 4 vCPUs (Intel Xeon).", "r²SCAN+SOC single point with band energies (8 atoms, 3×3×3 k-mesh, with a search for the band edges over many further k-points): 28 s on 16 vCPUs (Intel Xeon).", "Together these used 11 vCPU-minutes."]}}